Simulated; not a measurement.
{"formula": "WAl6Ge", "space_group": "Pm-3", "property": "optical response and colour of a metal", "method": {"name": "r²SCAN", "program": "dft", "known_error": "In our tests on 21 metals, its reflectance near 633 nm missed the measured one by 4 percentage points in the median, but by 19 to 28 in copper, TiN and AuAl₂, and in an earlier test by 38 in VN."}, "notes": ["The spectrum is that of independent particles, without local fields or spin–orbit coupling. The free electrons' damping isn't calculated, but taken as 0.1 eV. The transitions between bands are smeared by 0.1 eV, and their lifetimes, which would smooth peaks and dips, are left out.", "A reflectance is a flat surface's at normal incidence, and the colour is that of its mirror reflection in daylight. They and ε are means over polarisations. The film is free-standing and has that mean ε, and the sunlight is AM1.5G. The sphere is far smaller than the wavelength, and a value for a range is a mean over photon energy. The dip is the lowest clear local minimum from 390 to 750 nm, and its place is only rough.", "The lowest plasmon is taken as the first energy at which ε₁ rises through zero with an ε₂ under 2, or under 5 if that zero is sharp. The strongest peak of energy loss can lie far higher. Over 8 eV ε₁ often grazes zero, so the plasmon can be many eV wide, and another zero could have counted. Its energy hasn't been tested against measurement."], "values": {"unscreened_plasma_energy_of_free_electrons_eV": 3.43, "lowest_plasmon_eV": 17.79, "interband_onset_eV": null, "reflectance_percent": {"450 nm": 60, "550 nm": 57, "633 nm": 55, "650 nm": 55}, "permittivity_at_633_nm": {"ε1": 16, "ε2": 28}, "dip_in_reflectance": {"wavelength_nm": 520, "reflectance_percent": 54}, "interband_ε2": {"0.5 eV": 12, "0.75 eV": 16, "1 eV": 17, "1.25 eV": 33, "1.5 eV": 45, "2 eV": 29, "3 eV": 35, "5 eV": 10}, "colour_CIELAB": {"L*": 80, "a*": 2, "b*": -3, "C*": 3}, "sunlight_absorbed_by_an_opaque_piece_percent": 42, "daylight_through_a_10_nm_film_percent": 13, "absorption_of_a_small_sphere_in_water_um2_per_um3": {"400 to 700 nm": 6.5, "700 to 1350 nm": 2.2}, "mean_interband_ε2_from_800_to_2500_nm": 25}, "structure": {"cell": {"a": 4.996}, "sites": [["W", "1a", 0, 0, 0], ["Al", "6f", 0.2443, 0, 0.5], ["Ge", "1b", 0.5, 0.5, 0.5]], "relaxed_in": "r²SCAN", "starting_structure": "a calculated one from the Materials Project"}, "ground_state": {"method": "r²SCAN", "program": "dft", "energy_above_hull_meV_per_atom": 50, "magnetic_order": "none"}, "notes_on_the_results": {"notes": ["The mean ε₁ first rises through zero at 0.51 eV, but with an ε₂ of 20 that is too damped to count as a plasmon. The lowest zero that is sharp, or has little loss, is the plasmon at 17.79 eV.", "Up to 8 eV, the mean ε₂ of the transitions between bands has local peaks of 46 at 1.5 eV and 39 at 3.8 eV. It is already over 1 at 0.3 eV, the lowest energy that is looked at, so no onset is given. A clear window, in which it stays under 1 just above the plasmon, is looked for only where the plasmon lies under 5 eV.", "The absorption of a small sphere of it in water has no strong, clear peak between 0.5 and 5 eV, but rises to 24 μm² per μm³ by 5 eV. The sphere's plasmon needs ε₁ near −3.5 and a small ε₂."]}, "run_times": {"this_property": ["r²SCAN single point with independent-particle optics (8 atoms, 432 k-points, 68 bands, k·p interpolation between the k-points): 31 s on 4 vCPUs (AMD EPYC)."]}}